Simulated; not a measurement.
{"film": "amorphous Ga–Zn oxide (Ga:Zn = 1:1)", "defect": "an oxygen vacancy", "series": "Oxygen vacancies in amorphous Ga–Zn oxide (Ga:Zn = 1:1), from site to site", "method": "Plane-wave PAW DFT in our DFT code, at the one k-point (¼, ¼, ¼) and at the film's own fixed lattice. r²SCAN found the structures, with the middle of a smooth cutoff at 330 eV in the searches and then at 540 eV. HSE06, DD-PBE0 and HISS are single points at those structures, at 510 eV. DD-PBE0 has 1/ε∞ = 0.306 of exact exchange, by the film's calculated ε∞, and HISS is a double range-separated hybrid. An even number of electrons was relaxed without spin, and then tested for a lower magnetic state in r²SCAN, but in the hybrids only at saddles with a narrow gap. \"HSE06, relaxed\" is no single point, but has each structure converged again in HSE06. At each charge DFT relaxed starting structures about the site, and for a full shell that stayed there a learned potential proposed more. The lowest form at the site was taken, which needn't be the lowest in the cell. Where hops were searched, it then settled, step by step, into any lower minimum that it reaches with its electrons kept, either over less than 0.2 eV or, if that minimum is no hop away, by a way no higher than its lowest hop. Values are for the settled form unless they say otherwise. A vacancy lies at that O site of the perfect film which is left over when all O are matched to those by the least movement, so it can move while trapped electrons stay on some of the same metals. An ionised one often settles at another site, and its main level then includes that move. Annealing, which wasn't done, would let an ionised one find lower sites and the glass close up further about it, and so raise its levels. A formation energy has the Fermi level at the conduction edge, counts O from ½O₂ and H from ½H₂ at rest, and has Kumagai and Oba's correction for a charge's images. A level (q/q′) is the Fermi level at which those charges tie. Levels are counted from the same method's conduction edge in the perfect cell, with its atoms at rest, so a negative one is in the gap and a positive one in the band. That edge is at Γ, from a 2×2×2 mesh. Electrons that spread over more than a quarter of the atoms are the band's, and give no value. Atoms' shares and charges, lengths and harmonic wavenumbers are r²SCAN's. A free energy adds the ideal gas and three modes for each atom that comes or goes, and no other change in the film's vibrations or edges. To see whether the glass itself had relaxed, each full shell's form was undone, with any missing O put back in the best of up to 25 holes. A form one hop away wasn't, and may include such a gain. It's the end of one of the lowest few hops, and others may end lower. In, Ga and Zn count as bonded to O within 2.65, 2.35 and 2.5 Å, and to H within 2.45, 2.2 and 2.25. A bond to O is broken or made if it passes that by 0.15 Å on both sides. Coordinates are in Å from the O, the vacant site, the H or the middle of two H.", "film's_making": "The film is modelled by 8 cubic, periodic and stoichiometric cells of 162 atoms, with no surface and no hydrogen of their own. A learned potential cooled each from a melt, at 10 K/ps from 1,900 to 700 K, at no pressure. r²SCAN relaxed the cells to zero pressure, though a cube keeps a shear stress of about 1 GPa, and aged them: it put a vacancy (neutral, and +2) or a proton at each O, or a hydride beside each metal atom, relaxed, undid that and relaxed again, and kept any form that was over 0.04 eV lower with no O–O or metal–metal bond. A wider search can still find lower ones. A sputtered or ALD film isn't made so, and its structure may differ.", "known_errors": "At 34 sites r²SCAN's search was repeated with twice the effort and another seed. Of their 60 forms, 49 kept their energy within 0.05 eV. Seven came out lower, by up to 0.4 eV (about 30% of r²SCAN's gap), and four higher, by up to 0.75. Forms in five compositions were relaxed again in cells eight times as large, in r²SCAN at the lower cutoff and with no new search. Some bare vacancies then gave their electrons to the band, and fell by 0.4 to 1.5 eV (30% of r²SCAN's gap or more), so the small cell can hold forms that a film wouldn't. They were all three neutral ones whose filled level lay within 0.3 eV of the conduction edge, three of 13 from there to 0.7, and seven of nine at +1 within 0.6, but none of 13 deeper forms. With electrons kept at the defect, 39 levels moved by 0.05 eV (root mean square; 4% of that gap), and 81 formation energies by 0.06, but 20 others, in which more than five atoms move over 0.5 Å, by 0.18 (15%). At the same structures, 16 r²SCAN levels differed in VASP by 0.04 eV, and 40 formation energies by 0.07 (root mean squares; 3 and 5% of the gap). From each method's conduction edge, 29 levels lay on average 0.57 eV higher in r²SCAN than in the RPA with G₀W₀'s edge, and 0.40 higher in HSE06 (19 and 14% of G₀W₀'s gap). DD-PBE0's and HISS's differed from the RPA's by 2 and 5% of it (root mean squares), though their gaps are 17% wider. Where the ionised vacancy barely stays at its site, how far it settles depends on the search. ", "lab_check": "We found no measured thermodynamic level or formation energy of this defect in an amorphous film, so those and their trends with composition are unchecked. In crystalline ZnO, each method makes the vacancy deep, with no stable +1 charge, as is observed. Its filled level's depth there was 32% (1.0 eV) less than its absorption peak's energy in HSE06, which misses our bar of 0.8 eV, and 9 to 11% less in DD-PBE0 and HISS. With no bar set, 53 neutral vacancies' filled levels in amorphous InGaZnO₄ were compared with the mean optical depths of states in two sorts of transistor, which were put down to vacancies only by comparison with DFT. On average HSE06's were 17 and 31% too shallow, DD-PBE0's 36 and 13% too deep, and HISS's within 15%. HSE06's gap of amorphous InGaZnO₄ is 21% under measured ones, and DD-PBE0's and HISS's are 8 to 9% over.", "cell": {"atoms": "Ga36 Zn36 O90", "side_Å": 12.7, "film's_density_g/cm³": 5.17}, "site": "cell 5, site 148 (Ga2Zn), an O that was chosen at random, apart from its cell's others", "that_O_in_the_perfect_film": {"its_metals_(and_how_many_O_each_has)": "Ga at 1.83 Å (4 O), Ga at 1.84 Å (4 O), Zn at 2.05 Å (4 O)", "Bader_charge_e": -1.3, "electron's_potential_energy_over_the_mean_at_O_eV": -0.21, "atoms_within_3.5_Å_xyz": "O 0.00 0.00 0.00; Ga -1.17 0.76 1.19; Ga 1.24 -1.12 0.77; Zn -0.10 0.13 -2.04; O -2.03 -0.35 -1.94; O 0.96 -2.73 -0.10; O -0.13 1.84 2.26; O -2.03 -0.46 2.25; O 1.32 -0.89 2.63; O 2.64 1.52 -0.63; O -2.71 1.66 0.49; O 3.06 -0.99 0.42; O -0.68 3.25 -0.66; O 0.33 1.88 -2.82"}, "cell's_gap_eV": {"r²SCAN": 1.92, "HSE06": 3.17, "DD-PBE0": 4.44, "HISS": 4.1, "HSE06, relaxed": 3.19}, "calculated_static_permittivity_in_the_correction": 10.8, "charges": [{"charge": "+2", "starting_structures": "29, of which 5 went to another place or bonding", "film's_change": {"furthest_move": "Zn by 1.47 Å", "move_over_0.5_Å": "3 Zn, 3 Ga and 9 O", "bonds_broken": "6 Zn–O", "bonds_made": "4 Ga–O and 4 Zn–O"}, "atoms_within_3.5_Å_xyz": "Ga 1.69 -1.78 1.15; O 1.02 -2.52 -0.35; O -1.99 -0.16 -2.09; O 1.24 -0.89 2.70; O 2.76 1.32 -0.60; Ga -1.84 1.32 2.19; O -1.99 -0.44 2.48; O -2.61 1.89 0.60; Ga -2.93 1.11 -1.15; O -2.09 -2.66 0.18; O -0.30 2.06 2.71; Zn -0.56 0.59 -3.35; Ga -0.61 -3.39 -0.55", "formation_energy_eV": {"r²SCAN": 5.05, "HSE06": 5.39, "DD-PBE0": 6.43, "HISS": 6.35, "HSE06, relaxed": 5.43}, "of_which_the_images'_correction_in_r²SCAN_eV": 0.38, "a_lower_form_one_hop_away": {"hop": "the vacancy moves", "barrier_in_r²SCAN_eV": 0.66, "formation_energy_eV": {"r²SCAN": 4.16, "HSE06": 4.45, "DD-PBE0": 5.57, "HISS": 5.47, "HSE06, relaxed": 4.48}}}, {"charge": "+1", "starting_structures": "5, of which 1 gave electrons to the conduction band", "trapped_electrons": {"of_the_highest_filled_level": "Ga with 3 O has 27% (and gains 0.44 e), Ga with 3 O has 17% (and gains 0.30 e)", "closest_of_those_metals": "Ga–Ga at 3.11 Å, against 3.10 in the perfect film"}, "film's_change": {"furthest_move": "Zn by 1.58 Å", "move_over_0.5_Å": "2 Zn and 2 O", "bonds_broken": "2 Zn–O", "bonds_made": "2 Zn–O"}, "trapped_electrons'_Kohn–Sham_level_eV": {"r²SCAN": -1.83, "HSE06": -2.59, "DD-PBE0": -3.75, "HISS": -3.29}, "formation_energy_eV": {"r²SCAN": 5.16, "HSE06": 5.36, "DD-PBE0": 5.98, "HISS": 6.14}, "of_which_the_images'_correction_in_r²SCAN_eV": 0.13}, {"charge": "0", "starting_structures": "23, of which 1 gave electrons to the conduction band", "trapped_electrons": {"in_a_bond_whose_level_is_mixed_with_r²SCAN's_highest_valence_state,_or_lies_under_it": "Ga with 3 O (and gains 0.56 e), Ga with 3 O (and gains 0.67 e)", "closest_of_those_metals": "Ga–Ga at 2.55 Å, against 3.10 in the perfect film"}, "film's_change": {"furthest_move": "Zn by 1.58 Å", "move_over_0.5_Å": "2 Zn and 2 O", "bonds_broken": "2 Ga–O and 1 Zn–O", "bonds_made": "1 Ga–O and 2 Zn–O"}, "atoms_within_3.5_Å_xyz": "Ga 1.01 -0.85 0.66; Ga -1.01 0.60 1.22; O 0.87 -2.53 -0.15; O -1.94 -0.21 -2.13; O 2.85 -0.79 0.26; O -0.16 1.76 2.42; O 2.35 1.88 -0.58; O -2.63 1.59 0.51; O -2.12 -0.47 2.25; O 1.75 -0.88 2.63; O -0.65 3.29 -0.50; Ga -3.03 1.04 -1.32", "trapped_electrons'_Kohn–Sham_level_eV": {"HSE06": -2.92, "DD-PBE0": -4.08, "HISS": -3.64, "HSE06, relaxed": -2.91}, "formation_energy_eV": {"r²SCAN": 3.57, "HSE06": 3.4, "DD-PBE0": 3.49, "HISS": 3.78, "HSE06, relaxed": 3.39}, "a_lower_form_one_hop_away": {"hop": "the vacancy moves", "barrier_in_r²SCAN_eV": 1.92, "formation_energy_eV": {"r²SCAN": 3.21, "HSE06": 3.03, "DD-PBE0": 3.1, "HISS": 3.34, "HSE06, relaxed": 3.03}}}], "level_(+2/0)_from_the_conduction_edge_eV": {"r²SCAN": -0.74, "HSE06": -1.0, "DD-PBE0": -1.47, "HISS": -1.29, "HSE06, relaxed": -1.02}, "that_level_with_the_lower_forms_one_hop_away_eV": {"r²SCAN": -0.47, "HSE06": -0.71, "DD-PBE0": -1.23, "HISS": -1.07, "HSE06, relaxed": -0.72}, "stable_charge_at_the_conduction_edge,_before_any_hop": {"r²SCAN": "0", "HSE06": "0", "DD-PBE0": "0", "HISS": "0", "HSE06, relaxed": "0"}, "those_methods_agree_on_it": true, "levels_with_every_charge_at_the_chosen_site_eV": {"(+2/+1)": {"r²SCAN": 0.11, "HSE06": -0.03, "DD-PBE0": -0.45, "HISS": -0.2}, "(+1/0)": {"r²SCAN": -1.59, "HSE06": -1.96, "DD-PBE0": -2.49, "HISS": -2.37}}, "correlation_energy_U_there,_the_second_electron's_level_less_the_first's_eV": {"r²SCAN": -1.7, "HSE06": -1.94, "DD-PBE0": -2.04, "HISS": -2.16}, "notes": ["At charge +2, the film doesn't go back once the defect is undone, but in r²SCAN stays 0.49 eV over where it began.", "At charge +1, relaxing in HSE06 led to another structure, with a move of 0.8 Å, so that has no value.", "At charge 0, the film doesn't go back once the defect is undone, but in r²SCAN stays 0.30 eV over where it began."], "note_on_the_runs": "A run of rough relaxations has up to four, with the time of all and the steps of the longest.", "run_times": ["rough r²SCAN relaxations of a search, in our DFT code, 34 runs (161 to 162 atoms): 54 to 2,204 s each on 4 vCPUs (AMD EPYC, Intel Xeon).", "relaxations with a learned potential, and not DFT, 2 runs (161 atoms): 4 to 5 s each on one shared H100.", "r²SCAN relaxation and single point, in our DFT code, 6 runs (161 to 162 atoms): 153 to 692 s each on 8 vCPUs (AMD EPYC, Intel Xeon).", "single points in HSE06, DD-PBE0, HISS, with the search for lower states, in our DFT code, 4 runs (161 to 162 atoms): 39 to 172 s each on one H100.", "HSE06 relaxation and single point, in our DFT code, 4 runs (161 to 162 atoms): 21 to 55 s each on one H100.", "the molecule O₂ in each method, in our DFT code (2 atoms): 79 s on one H200.", "r²SCAN force constants by finite differences, in our DFT code (162 atoms): 206 s on 8 vCPUs (AMD EPYC).", "single points in r²SCAN, HSE06, DD-PBE0, HISS, with the search for lower states, in our DFT code (162 atoms): 117 s on one H100.", "single points in HSE06, with the search for lower states, in our DFT code (162 atoms): 39 s on one H100."]}